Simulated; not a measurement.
{"film": "amorphous In–Ga–Zn oxide (In:Ga:Zn = 1:1:2)", "defect": "an oxygen vacancy", "method": "Plane-wave PAW DFT in VASP 6.6.1, with the potentials In_d, Ga_d_GW, Zn, O and H, at 450 eV, in a periodic amorphous cell of about 72 metal atoms, made self-consistent at the one k-point (¼, ¼, ¼). Each run begins with a rough one in PBEsol, which in a charged cell gives a BRMIX warning, as it starts from neutral atoms. Every run is a single point at a structure that r²SCAN relaxed in our DFT code, in a cell that a learned potential had quenched. A defect's structure is a minimum from a search about one site. It needn't be the lowest there, nor its charge the stable one. The cell has one defect for about 100 O, and a uniform background cancels any charge. Its O are matched to the perfect film's by the least movement, which also names any vacant site, and a distance from the defect is from the nearest of that site and its H. The O K edge is the absorption of X-rays by one O's 1s electron, in the dipole approximation, as the mean of three polarisations. The cell is made self-consistent, without spin, with a whole 1s electron or half of one taken from that O and from the cell, in the meta-GGA r²SCAN or LAK. With that density held, the empty levels are found at four special k-points. A line's energy is its level, plus the cost in total energy of the whole hole in the same functional, plus one constant for each method, which puts crystalline ZnO's highest peak at 537.6 eV, the median of seven published spectra, which span 1.1 eV. Lines are Gaussians, 1 eV wide at half height, and there are no vibrations or excitations of a second electron. Everything is for 528 to 548 eV. The edge is where the cross-section first reaches 0.25 Mb, the mean energy is weighted by it, and a peak is a maximum that stands out by 3% of the highest. An initial-state shift is the depth of r²SCAN's 1s level with no hole, less the mean in the perfect cell. For that, the levels of the half of the atoms that lie furthest from the defect are aligned with the perfect cell's. The O is the hydroxyl's, or at a vacancy the one within 4 Å whose level the vacancy changes most, up or down. It's compared with the O at the same site of the perfect film. A film's spectrum would be the mean over all its O. The initial-state shifts aren't corrected for the charged defect's periodic images or background. In, Ga and Zn count as bonded to O within 2.65, 2.35 and 2.5 Å, and to H within 2.45, 2.2 and 2.25, and H to O within 1.3.", "film's_making": "The film is modelled by 8 cubic, periodic and stoichiometric cells of 162 atoms, with no surface and no hydrogen of their own. A learned potential cooled each from a melt, at 30 K/ps from 1,900 to 700 K, at no pressure. Most compositions were cooled more slowly, but those like this one then tend to crystallise. r²SCAN relaxed the cells to zero pressure, though a cube keeps a shear stress of about 1 GPa, and aged them: it put a vacancy (neutral, and +2) or a proton at each O, or a hydride beside each metal atom, relaxed, undid that and relaxed again, and kept any form that was over 0.04 eV lower with no O–O or metal–metal bond. A wider search can still find lower ones. A sputtered or ALD film isn't made so, and its structure may differ.", "known_errors": "At three sites in r²SCAN with a whole hole, a 3×3×3 mesh in place of the four k-points changed the cross-section by 1% on average, and moved the edge and peaks by at most 0.1 eV, though a faint peak can come or go. No larger cell was tried, and no second code has repeated a spectrum.", "lab_check": "Six measured peaks of crystalline β-Ga₂O₃, In₂O₃ and Mg(OH)₂ were compared with our nearest ones. On the scale that we had fixed beforehand, from the highest peaks of ZnO and MgO, r²SCAN's with a whole hole were 1.0 eV off on average, or 30% of the peaks' spacing, which misses our bar of 15%. That matched different peaks of MgO, so after seeing the spectra we set the scale here on ZnO alone. On it the miss is 0.5 eV (15%) with a whole hole in either functional, which is no fresh test. Half a hole does as well on the oxides, but gives no separate first peak in the hydroxide. The heights weren't checked, and we found no measured spectrum of a film like these or of a defect.", "series": "O K edges: oxygen vacancies in amorphous In–Ga–Zn oxide (In:Ga:Zn = 1:1:2)", "cell": {"name": "cell 2, site 115", "atoms_with_no_defect": "In18 Ga18 Zn36 O90", "side_Å": 12.79, "film's_density_g/cm³": 5.67}, "charge": "+2", "metals_about_the_vacant_site_in_the_perfect_film": "InGaZn2", "atoms_within_4_Å_of_the_defect_or_described_below,_by_their_numbers_in_this_cell,_xyz_in_Å": "the vacant site: 0.00 0.00 0.00; Zn 42: -1.31 1.67 -1.14; In 12: -0.67 -1.32 1.91; O 139: -1.49 -0.05 -1.93; Zn 44: 1.70 1.68 -1.07; Ga 18: 0.05 -0.75 -2.70; O 111: 0.56 0.17 2.75; O 119: 1.60 0.21 -2.36; O 88: 0.11 -2.79 0.79; O 124: 2.36 -1.84 -0.54; O 90: 0.11 2.59 -1.99; O 112: 1.93 2.59 0.55; O 121: -2.21 0.01 2.49; O 117: 0.21 -2.50 -2.32; O 78: -2.92 1.98 -0.25; O 142: -0.86 2.80 2.01; Ga 31: 1.15 -3.36 -0.68; Ga 30: 3.17 -1.57 1.05; In 0: -1.00 1.34 3.58; O 120: -2.62 -2.50 1.67; Ga 22: 0.62 3.69 1.39", "about_this_form": ["The film doesn't go back once this defect is undone, so its changes include a lasting rearrangement."], "O": "atom 119", "is": "the most changed O within 4 Å", "neighbours_(and_how_many_O_each_metal_has)": "Ga at 1.85 Å (4 O), Zn at 1.96 Å (4 O), Zn at 2.06 Å (4 O), In at 2.27 Å (6 O)", "from_the_defect_Å": 2.86, "in_the_perfect_film": "Ga at 1.80 Å (4 O), Zn at 1.92 Å (4 O), In at 2.08 Å (5 O)", "moved_from_there_Å": 0.36, "initial-state_shift_in_r²SCAN_eV": 0.64, "of_which_the_change_from_the_perfect_film_eV": 1.36, "absorption_in_the_perfect_film": {"cross-section_in_Mb_at_every_0.5_eV_from_528_eV": {"r²SCAN, whole hole": "0.00 0.00 0.00 0.00 0.00 0.01 0.04 0.10 0.21 0.34 0.46 0.55 0.62 0.64 0.73 0.92 1.12 1.26 1.25 1.10 0.89 0.69 0.64 0.64 0.60 0.54 0.49 0.45 0.40 0.35 0.31 0.27 0.26 0.28 0.28 0.26 0.25 0.26 0.27 0.27 0.28", "r²SCAN, half a hole": "0.00 0.00 0.00 0.00 0.02 0.04 0.08 0.15 0.24 0.30 0.36 0.40 0.45 0.55 0.66 0.80 1.01 1.25 1.36 1.34 1.16 1.01 0.98 0.94 0.88 0.78 0.69 0.60 0.54 0.46 0.39 0.36 0.36 0.35 0.32 0.30 0.30 0.30 0.30 0.29 0.33", "LAK, whole hole": "0.00 0.00 0.00 0.00 0.00 0.02 0.05 0.12 0.23 0.35 0.44 0.55 0.61 0.66 0.79 0.98 1.15 1.25 1.18 1.00 0.81 0.65 0.63 0.61 0.55 0.52 0.47 0.43 0.38 0.34 0.30 0.26 0.26 0.28 0.27 0.25 0.24 0.24 0.25 0.26 0.28"}, "peaks_in_eV_(and_Mb)": {"r²SCAN, whole hole": "536.7 (1.27)", "r²SCAN, half a hole": "537.2 (1.36)", "LAK, whole hole": "536.5 (1.25)"}, "edge_eV": {"r²SCAN, whole hole": 532.15, "r²SCAN, half a hole": 532.1, "LAK, whole hole": 532.08}, "mean_energy_eV": {"r²SCAN, whole hole": 538.43, "r²SCAN, half a hole": 538.86, "LAK, whole hole": 538.34}}, "absorption_with_the_defect": {"cross-section_in_Mb_at_every_0.5_eV_from_528_eV": {"r²SCAN, whole hole": "0.00 0.00 0.00 0.00 0.00 0.00 0.03 0.08 0.23 0.53 0.75 0.78 0.81 0.76 0.66 0.68 0.85 0.93 0.85 0.82 0.88 0.89 0.78 0.63 0.59 0.57 0.53 0.50 0.45 0.46 0.49 0.48 0.42 0.34 0.30 0.31 0.34 0.35 0.34 0.34 0.38", "r²SCAN, half a hole": "0.00 0.00 0.00 0.00 0.00 0.02 0.06 0.15 0.33 0.53 0.65 0.74 0.76 0.70 0.65 0.72 0.87 0.98 1.02 1.00 0.99 1.04 0.94 0.85 0.82 0.78 0.72 0.60 0.57 0.59 0.61 0.59 0.50 0.42 0.39 0.41 0.42 0.40 0.39 0.43 0.43", "LAK, whole hole": "0.00 0.00 0.00 0.00 0.00 0.01 0.04 0.11 0.32 0.61 0.71 0.71 0.74 0.71 0.67 0.75 0.86 0.86 0.76 0.76 0.83 0.85 0.74 0.61 0.58 0.55 0.51 0.47 0.44 0.46 0.49 0.48 0.40 0.33 0.30 0.31 0.34 0.35 0.33 0.35 0.37"}, "peaks_in_eV_(and_Mb)": {"r²SCAN, whole hole": "534.0 (0.81), 536.4 (0.93), 538.3 (0.89), 543.2 (0.49)", "r²SCAN, half a hole": "533.8 (0.76), 537.1 (1.02), 538.4 (1.04), 543.1 (0.62), 545.9 (0.42)", "LAK, whole hole": "534.0 (0.74), 536.2 (0.88), 538.4 (0.85), 543.2 (0.49)"}, "edge_eV": {"r²SCAN, whole hole": 532.04, "r²SCAN, half a hole": 531.81, "LAK, whole hole": 531.88}, "mean_energy_eV": {"r²SCAN, whole hole": 538.75, "r²SCAN, half a hole": 539.05, "LAK, whole hole": 538.7}}, "change_from_the_perfect_film_eV": {"edge": {"r²SCAN, whole hole": -0.11, "r²SCAN, half a hole": -0.29, "LAK, whole hole": -0.2}, "mean energy": {"r²SCAN, whole hole": 0.32, "r²SCAN, half a hole": 0.2, "LAK, whole hole": 0.36}}, "run_times": ["r²SCAN ground state, with core levels and field gradients, in VASP, 2 runs (161 to 162 atoms): 608 to 680 s each on 16 vCPUs (AMD EPYC, Intel Xeon).", "r²SCAN single point with a core hole, and its absorption at that density, in VASP, 2 runs (161 to 162 atoms): 1,933 to 2,803 s each on 16 vCPUs (AMD EPYC).", "r²SCAN single point with half a core hole, and its absorption at that density, in VASP, 2 runs (161 to 162 atoms): 1,874 to 2,081 s each on 16 vCPUs (AMD EPYC, Intel Xeon).", "LAK single point with a core hole, and its absorption at that density, in VASP, 2 runs (161 to 162 atoms): 2,242 to 3,235 s each on 16 vCPUs (AMD EPYC).", "LAK ground state, with core levels and field gradients, in VASP, 2 runs (161 to 162 atoms): 535 to 967 s each on 16 vCPUs (AMD EPYC)."]}